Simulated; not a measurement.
{"formula": "CsMgAlH6", "space_group": "Imma", "property": "spin–orbit splittings at the band edges", "method": {"name": "r²SCAN with spin–orbit coupling", "program": "dft", "known_error": "In our tests on 11 semiconductors with no atom heavier than tellurium, r²SCAN's split-off energies were typically 5% under the measured ones (in Carrier and Wei, arXiv:cond-mat/0403409), while its gaps are usually too narrow, and its spin splittings have had only one test against measurement (Sakano et al., arXiv:1205.3005)."}, "notes": ["The bands, and so the gap, were made self-consistent with spin–orbit coupling, with no atom moved.", "The crystal has an inversion, which with time reversal keeps every level twofold, so no band's spins are split.", "Coordinates of k are in the reciprocal axes of the conventional cell.", "The remaining notes are on the crystal's structure and ground state.", "The gap in r²SCAN is typically 20 to 30% too narrow, by our tests."], "values": {"r²SCAN_gap_without_the_coupling_eV": 4.14, "r²SCAN_gap_with_the_coupling_eV": 4.14, "valence_top_at": "Γ", "conduction_bottom_at": "zone-boundary point k = (0, 0.5, 0.5)", "valence_spin_splitting_meV": 0, "valence_spin_splitting_coefficient_α_eV_Å": 0, "conduction_spin_splitting_meV": 0, "conduction_spin_splitting_coefficient_α_eV_Å": 0}, "structure": {"cell": {"a": 6.769, "b": 6.963, "c": 9.686}, "sites": [["Cs", "4e", 0, 0.25, 0.6161], ["Mg", "4a", 0, 0, 0], ["Al", "4c", 0.25, 0.25, 0.25], ["H", "4e", 0, 0.25, 0.3013], ["H", "4e", 0, 0.25, 0.9212], ["H", "16j", 0.209, 0.074, 0.1289]], "relaxed_in": "r²SCAN", "starting_structure": "a guess, made by putting other elements into another crystal's structure, and relaxing or resizing it with learned potentials"}, "ground_state": {"method": "r²SCAN", "program": "dft", "energy_above_hull_meV_per_atom": 0, "magnetic_order": "none"}, "notes_on_the_results": {"notes": ["Without the coupling, neither edge is a threefold level that lies clear of the other bands, so no split-off energy is given."]}, "run_times": {"this_property": ["r²SCAN+SOC single point with band energies (18 atoms, 48 k-points, with a search for the band edges over many further k-points): 8 s on 16 vCPUs (AMD EPYC)."]}}